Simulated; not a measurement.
{"formula": "LaAsP", "space_group": "P2_1/c", "property": "electric field gradients and quadrupole couplings", "method": {"name": "r²SCAN", "program": "dft", "known_error": "In our tests on 74 crystals, 83 quadrupole couplings of various elements lay typically 10% from the measured ones, and within 25% four times in five, though small ones can be far off."}, "notes": ["The gradients are for atoms at rest. Vzz is the tensor's principal value of largest size. A coupling is the size of eQVzz/h, for the isotope's tabulated quadrupole moment Q (Stone, IAEA, INDC(NDS)-0833, 2021)."], "caution": "Some of these results are doubtful; see the notes after them.", "structure": {"cell": {"a": 4.172, "b": 6.858, "c": 10.583, "beta": 106.2}, "sites": [["La", "4e", 0.0884, 0.1782, 0.3582], ["As", "4e", 0.2857, 0.627, 0.4496], ["P", "4e", 0.4701, 0.1575, 0.668]], "relaxed_in": "r²SCAN", "starting_structure": "a calculated one, made by putting other elements into a structure from the Materials Project or the Crystallography Open Database and relaxing it with the learned potential PET-OMat"}, "values": {"sites": {"La": {"Vzz_1e21_V_per_m2": -6.85, "asymmetry": 0.97, "isotope": "139La", "quadrupole_coupling_size_MHz": 34.1, "highest_NQR_line_MHz": 6.58}, "As": {"Vzz_1e21_V_per_m2": -26.3, "asymmetry": 0.54, "Vzz_axis": "at 89° to its shortest bond (to P)", "isotope": "75As", "quadrupole_coupling_size_MHz": 198, "highest_NQR_line_MHz": 103}, "P": {"Vzz_1e21_V_per_m2": 10.4, "asymmetry": 0.14}}}, "ground_state": {"method": "r²SCAN", "program": "dft", "energy_above_hull_meV_per_atom": 29, "magnetic_order": "none"}, "notes_on_the_results": {"notes": ["By Löwdin's projections, As's p orbital along the axis of Vzz holds 1.42 electrons, and the two across it 1.01 each on average. These counts move charge from anions to cations, so they compare only between sites with like neighbours, and to about 0.03 electron. In our tests such counts followed large changes of a gradient, but not always those of about 10%.", "Where the asymmetry is near 1, Vzz's sign and axis say little.", "The remaining notes are on the crystal's structure and ground state.", "In r²SCAN, a gap as narrow as this crystal's is often half the real one, or less."]}, "run_times": {"this_property": ["r²SCAN single point with electric field gradients (12 atoms, 144 k-points): 25 s on 4 vCPUs (AMD EPYC).", "r²SCAN single point (12 atoms, 144 k-points): 39 s on 4 vCPUs (AMD EPYC).", "Together these used 4.3 vCPU-minutes."]}}